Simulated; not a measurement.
{"formula": "VCrMn", "space_group": "I4mm", "property": "orbital make-up of the electronic states", "method": {"name": "r²SCAN, with Löwdin's projections of the states", "program": "our DFT code", "known_error": "In our tests on 61 crystals, our DFT code and VASP agreed within 0.05 eV on a centre and 1 point on a share nine times in ten, but another choice of orbitals often changes a share by 10 to 60% of itself, and typically moves a centre by 0.1 eV, or by 0.3 for an early metal's d and 0.7 for a metal's p."}, "notes": ["Our DFT code projects the states on free atoms' orbitals, made orthogonal by Löwdin's method, and our own script averages over energy, so counts and shares are approximate.", "A shell's centre is the mean energy of the middle 80% of its filled states, over all its element's atoms, and its marks are the means around their 10% and 90% points. Its count includes its share of the bonds, so a formally empty shell has one too.", "Energies are from the Fermi level, and states are counted down to −12 eV, or −17 for V 3d and Cr 3d. A shell may have gaps between its marks, so its centre is a mean and needn't be a level. Weight in a distant band can pull a mark far out, and the centre too.", "Densities of states are of both spins, and are converged to about 5%, except beside narrow peaks and in dips. Those at the Fermi level are averaged over about 0.1 eV, so beside a steep edge they take in its tail.", "The rest of the states lies in shells that aren't named, such as most elements' outer s, or in no orbital, as between the atoms. Most metals' empty p shells aren't projected on, so their neighbours' counts and shares take in part of that weight.", "The remaining notes are on the crystal's structure and ground state.", "r²SCAN puts the magnetic metals Cr, Fe and Co too low in energy beside many of their compounds, so one that has been made can seem unstable, most of all where that element is among its competing phases.", "r²SCAN can give a metal moments that are too large, or that the real one lacks, and can choose the wrong order.", "r²SCAN's large moments on V or Mn made several metals' volumes over 5% too large in our tests."], "values": {"filled_shells": {"V 3d": {"electrons_per_atom": 3.9, "centre_eV": -1.68, "lower_mark_eV": -3.5, "upper_mark_eV": -0.5}, "Cr 3d": {"electrons_per_atom": 5.1, "centre_eV": -2.11, "lower_mark_eV": -3.6, "upper_mark_eV": -0.9}, "Mn 3d": {"electrons_per_atom": 5.7, "centre_eV": -2.72, "lower_mark_eV": -3.9, "upper_mark_eV": -1.1}}, "states_at_the_fermi_level_per_eV_per_atom": 0.25, "mean_states_per_eV_per_atom_in_ranges_from_the_fermi_level": {"−1.5 to 0 eV": 1.08, "−0.3 to 0 eV": 0.39, "0 to 0.3 eV": 0.26, "0 to 1.5 eV": 0.75}, "shares_at_the_fermi_level_percent": {"V 3d": 34, "Cr 3d": 18, "Mn 3d": 16, "the rest": 32}, "states_at_the_fermi_level_per_eV_per_atom_of_its_element": {"V 3d": 0.25, "Cr 3d": 0.13, "Mn 3d": 0.12}}, "structure": {"cell": {"a": 3, "c": 8.89}, "sites": [["V", "2a", 0, 0, 0], ["Cr", "2a", 0, 0, 0.3381], ["Mn", "2a", 0, 0, 0.6667]], "relaxed_in": "r²SCAN", "starting_structure": "a calculated one from the Alexandria database"}, "ground_state": {"method": "r²SCAN", "program": "our DFT code", "energy_above_hull_meV_per_atom": 33, "magnetic_order": "antiferromagnetic"}, "notes_on_the_results": {"notes": ["Within 1.5 eV of the Fermi level the density of states, per eV and atom and averaged over about 0.1 eV, is highest (1.71) at the upper end of that range. Within 1.5 eV of the Fermi level it is lowest (0.25) at the Fermi level."]}, "run_times": {"this_property": ["Our DFT code, r²SCAN single point with density of states (12 atoms, 324 k-points, 2,048-point k-mesh for the density of states, spin-polarised): 88 s on 16 vCPUs (Intel Xeon)."]}}